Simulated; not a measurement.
{"formula": "Mg2Pt", "space_group": "Pnma", "property": "electric field gradients and quadrupole couplings", "method": {"name": "r²SCAN", "program": "dft", "known_error": "In our tests on 74 crystals, 83 quadrupole couplings of various elements lay typically 10% from the measured ones, and within 25% four times in five, though small ones can be far off."}, "notes": ["Spin–orbit coupling is left out, which can move the gradients at and beside Pt. In our tests it moved some heavy elements' by next to nothing, and Bi's in Bi₂Se₃ by over half."], "caution": "Some of these results are doubtful; see the notes after them.", "structure": {"cell": {"a": 6.546, "b": 4.072, "c": 8.134}, "sites": [["Mg", "4c", 0.0357, 0.25, 0.1712], ["Mg", "4c", 0.1487, 0.25, 0.5569], ["Pt", "4c", 0.2504, 0.25, 0.8674]], "relaxed_in": "r²SCAN", "starting_structure": "a calculated one from the Open Quantum Materials Database"}, "values": {"sites": null}, "ground_state": {"method": "r²SCAN", "program": "dft", "energy_above_hull_meV_per_atom": 26, "magnetic_order": "none"}, "notes_on_the_results": {"notes": ["The gradients are for atoms at rest. Vzz is the tensor's principal value of largest size, in 10²¹ V/m², and η its asymmetry. A site's number counts its element's sites in the structure's order. None is given as a value, since a gradient at Pt didn't settle.", "The gradient at Pt didn't settle, since its Vzz of about +2.36 changes by 1.07 on a coarser mesh of k-points.", "Vzz at other sites: Mg1 +0.70, Mg2 −0.92.", "At another element's site that isn't called unsure, a coarser mesh of k-points may change the gradient by up to a quarter, or by 0.04 × 10²¹ V/m² where it is small.", "The remaining notes are on the crystal's structure and ground state.", "The crystal lies 26 meV per atom above another structure of this formula, one from the Materials Project in space group I4/mcm."]}, "run_times": {"this_property": ["r²SCAN single point with electric field gradients (12 atoms, 864 k-points, 800 eV cutoff): 49 s on 16 vCPUs (Intel Xeon).", "r²SCAN single point with electric field gradients (12 atoms, 400 k-points, 800 eV cutoff): 62 s on 4 vCPUs (Intel Xeon).", "Together these used 17 vCPU-minutes."]}}